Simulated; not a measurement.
{"material": "bilayer LaI₃", "family": "bilayers of layered halides, oxides and other crystals", "design": {"layer": "LaI3"}, "joint": "bilayer LaI₃", "method": "Two layers in vacuum, at 0 K, with their atoms and lattice relaxed in r²SCAN+rVV10 (PAW, 500 eV, and 700 eV for the lattice). They are also pressed up to 1.2 Å closer and relaxed again, and the lower minimum is kept. Stiffnesses are those between the layers' centres of mass, with each plane of atoms free to move as a whole, and that for shear is the mean of two directions. The parted layers keep the joint's lattice. Where a crystal has two unlike gaps that alternate, only one is calculated. Band gaps are found on a k-mesh, where any spin–orbit shift is r²SCAN's, and any shift to HSE06 is interpolated from a mesh that may be coarser. Energies and forces have no spin–orbit coupling or dipole correction. No other stacking, magnetic order or charge-density wave is sought.", "check_against_measurements": {"summary": "The gap was compared with those of 43 bulk crystals (Crystallography Open Database), 36 of them with halogens outermost. On the 40 that gave a value it was 0.02 Å too wide on average, and 0.11 Å off in a change between two of them, against 1.0 Å for predicting none. Only three had gaps under 2 Å, which came out about 0.16 Å too narrow, and without them the error is 0.09 Å against 0.46. All but one had at most 8 atoms in a layer's cell, as only half of the list does. The comparison leaves out hydroxides, which are unchecked, and five layers with pnictogens outermost that had been compared earlier, one of which was 1.1 Å wider than its bulk crystal. The stiffnesses were compared with 13 crystals' each, nearly all from a bulk crystal's elastic constants or vibrations, which needn't be a bilayer's. A change in the shear stiffness was off by a factor of 2.3, against 2.7 for predicting none, and one in the normal stiffness by a factor of 2.6, which is no better than predicting none. Without that same pnictogen the factors are 1.5 and 1.9. The work of separation is unchecked.", "properties": {"gap between the layers": {"bar": "met", "least_change_taken_as_resolved": "0.35 Å"}}, "failed": {"normal stiffness": "an error in a change of 0.96 in the logarithm, against a bar of 0.25 and 0.88 for predicting no change"}}, "start": "The layers began as they lie in a library's structure of the crystal, in space group 63, which a learned potential had relaxed. Their gap began at 2.69 Å. Once relaxed, they were pressed 1.2 Å closer and relaxed again, which led to the same energy, within 0.002 J/m².", "spins": "The calculation has no spin polarisation, since parallel spins didn't lower the energy of one layer, as it began, by over 5 meV a cell.", "k_mesh": [12, 6], "values": {"normal_stiffness_GPa_per_nm": 34.9, "breathing_mode_per_cm": 22.5, "breathing_mode_share_of_rigid_motion": 1.0, "shear_stiffness_GPa_per_nm": 12.1, "shear_modes_per_cm": [11.8, 14.5], "gap_between_outermost_nuclei_angstrom": 2.202, "nearest_atoms": "I–I", "nearest_distance_angstrom": 4.27, "work_of_separation_J_per_m2": 0.221, "rigid_pull_angstrom_and_J_per_m2": [[-0.365, 0.0353], [-0.185, 0.0077], [-0.005, 0.0], [0.175, 0.0049], [0.355, 0.0174], [0.535, 0.0337], [0.715, 0.0516], [0.895, 0.0695], [1.075, 0.0865]], "one_layer_as_it_lies_in_the_joint": {"method": "HSE06 plus r²SCAN's spin–orbit shift", "band_gap_eV": 2.89}, "bilayer": {"method": "HSE06 plus r²SCAN's spin–orbit shift", "band_gap_eV": 2.66}}, "structure_before_relaxing": {"lattice_angstrom": [[4.4926, 0.0, 0.0], [0.0, 10.2141, 0.0], [0.0, 0.0, 27.0]], "symbols": ["La", "I", "I", "I", "I", "I", "La", "I", "La", "I", "I", "I", "I", "I", "La", "I"], "positions_angstrom": [[2.246, 2.554, 9.885], [0.0, 2.554, 12.153], [0.0, 0.686, 8.292], [0.0, 4.421, 8.292], [2.246, 9.528, 11.231], [2.246, 5.793, 11.231], [0.0, 7.661, 9.638], [2.246, 7.661, 7.37], [0.0, 2.554, 17.362], [2.246, 2.554, 19.63], [2.246, 0.686, 15.769], [2.246, 4.421, 15.769], [0.0, 9.528, 18.708], [0.0, 5.793, 18.708], [2.246, 7.661, 17.115], [0.0, 7.661, 14.847]], "layer": [0, 0, 0, 0, 0, 0, 0, 0, 1, 1, 1, 1, 1, 1, 1, 1]}, "structure": {"lattice_angstrom": [[4.4179, 0.0, 0.0], [0.0, 10.074, 0.0], [0.0, 0.0, 25.92]], "symbols": ["La", "I", "I", "I", "I", "I", "La", "I", "La", "I", "I", "I", "I", "I", "La", "I"], "positions_angstrom": [[2.209, 2.518, 9.563], [0.0, 2.518, 11.862], [0.0, 0.662, 7.949], [0.0, 4.375, 7.949], [2.209, 9.422, 10.922], [2.209, 5.689, 10.922], [0.0, 7.555, 9.32], [2.209, 7.555, 7.027], [0.0, 2.518, 16.605], [2.209, 2.518, 18.898], [2.209, 0.652, 15.003], [2.209, 4.385, 15.003], [0.0, 9.412, 17.976], [0.0, 5.699, 17.976], [2.209, 7.555, 16.362], [0.0, 7.555, 14.063]], "layer": [0, 0, 0, 0, 0, 0, 0, 0, 1, 1, 1, 1, 1, 1, 1, 1]}, "run_times": ["r²SCAN+rVV10 single points, 2 runs (8 atoms): 18 to 23 s each on 16 vCPUs (AMD EPYC, Intel Xeon).", "r²SCAN+rVV10 relaxation of the lattice in the DFT code, 2 runs (16 atoms): 238 to 308 s each on 16 vCPUs (AMD EPYC).", "r²SCAN+rVV10 relaxation, 3 runs (8 to 16 atoms): 22 to 81 s each on 16 vCPUs (AMD EPYC).", "r²SCAN+rVV10 single points, 9 runs (16 atoms): 49 to 416 s each on 16 vCPUs (AMD EPYC).", "r²SCAN+rVV10 band edges, 4 runs (8 to 16 atoms): 13 to 24 s each on 16 vCPUs (AMD EPYC, Intel Xeon).", "r²SCAN spin–orbit band edges (8 atoms): 110 s on 16 vCPUs (AMD EPYC).", "HSE06 band edges, 2 runs (8 to 16 atoms): 190 to 564 s each on 16 vCPUs (AMD EPYC).", "r²SCAN spin–orbit band edges (16 atoms): 250 s on 60 vCPUs (AMD EPYC)."]}